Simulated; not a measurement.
{"formula": "Ba8Sn4S15", "space_group": "Pca2_1", "property": "relaxed structure and ground state", "method": {"name": "RPBE", "program": "dft", "in_general": "The crystal is relaxed with density functional theory in a plane-wave PAW code, using RPBE, a GGA functional, with spin. DFT starts from a learned potential's guess (PET-MAD or PET-OMat) where that lies near the starting structure, and from the starting structure too where the guess goes far. A few collinear magnetic orders are tried wherever a moment survives, and the relaxation keeps the starting symmetry unless such an order lowers it. All this is at 0 K, for perfectly ordered crystals, without zero-point energy, spin–orbit coupling, a Hubbard U or long-range dispersion forces."}, "structure": {"cell": {"a": 29.515, "b": 8.938, "c": 26.006}, "sites": [["Ba", "4a", 0.0179, 0.1577, 0], ["Ba", "4a", 0.0191, 0.5516, 0.1429], ["Ba", "4a", 0.0196, 0.0686, 0.3172], ["Ba", "4a", 0.0235, 0.3504, 0.4665], ["Ba", "4a", 0.1064, 0.7481, 0.3814], ["Ba", "4a", 0.1194, 0.7668, 0.7285], ["Ba", "4a", 0.1265, 0.4229, 0.9135], ["Ba", "4a", 0.127, 0.2638, 0.7264], ["Ba", "4a", 0.1293, 0.9194, 0.1984], ["Ba", "4a", 0.1275, 0.9488, 0.5448], ["Ba", "4a", 0.1342, 0.4011, 0.2606], ["Ba", "4a", 0.1383, 0.7419, 0.0416], ["Ba", "4a", 0.2239, 0.5629, 0.4614], ["Ba", "4a", 0.2266, 0.0834, 0.9959], ["Ba", "4a", 0.2409, 0.4506, 0.1295], ["Ba", "4a", 0.2419, 0.9535, 0.3268], ["Sn", "4a", 0.0046, 0.0647, 0.1568], ["Sn", "4a", 0.0062, 0.5747, 0.3084], ["Sn", "4a", 0.1192, 0.3301, 0.0761], ["Sn", "4a", 0.1246, 0.9048, 0.8939], ["Sn", "4a", 0.127, 0.4265, 0.5665], ["Sn", "4a", 0.1399, 0.1556, 0.4085], ["Sn", "4a", 0.2398, 0.427, 0.8158], ["Sn", "4a", 0.2449, 0.9194, 0.6425], ["S", "4a", 0.0222, 0.2644, 0.8759], ["S", "4a", 0.0447, 0.0289, 0.7239], ["S", "4a", 0.0375, 0.7697, 0.6011], ["S", "4a", 0.0451, 0.504, 0.742], ["S", "4a", 0.0499, 0.8901, 0.1057], ["S", "4a", 0.0587, 0.7477, 0.8841], ["S", "4a", 0.0593, 0.4899, 0.0192], ["S", "4a", 0.0605, 0.2056, 0.206], ["S", "4a", 0.0578, 0.3993, 0.3515], ["S", "4a", 0.063, 0.2638, 0.5785], ["S", "4a", 0.0618, 0.0236, 0.4421], ["S", "4a", 0.0665, 0.7125, 0.2639], ["S", "4a", 0.1092, 0.6025, 0.4963], ["S", "4a", 0.1174, 0.0774, 0.9671], ["S", "4a", 0.1321, 0.5434, 0.1437], ["S", "4a", 0.1337, 0.0472, 0.3158], ["S", "4a", 0.1502, 0.0106, 0.8135], ["S", "4a", 0.1538, 0.5256, 0.6475], ["S", "4a", 0.1637, 0.5179, 0.8027], ["S", "4a", 0.1681, 0.0079, 0.6552], ["S", "4a", 0.1849, 0.4231, 0.0199], ["S", "4a", 0.1874, 0.7609, 0.9302], ["S", "4a", 0.187, 0.928, 0.4389], ["S", "4a", 0.1923, 0.2882, 0.5348], ["S", "4a", 0.1948, 0.0953, 0.1186], ["S", "4a", 0.1996, 0.6048, 0.3381], ["S", "4a", 0.2353, 0.2787, 0.8942], ["S", "4a", 0.2301, 0.7742, 0.215], ["S", "4a", 0.247, 0.7709, 0.5629], ["S", "4a", 0.2369, 0.2739, 0.2442]], "relaxed_in": "RPBE", "starting_structure": "a measured one from the Crystallography Open Database", "before_relaxation": {"space_group": "Pca2_1", "cell": {"a": 28.715, "b": 8.508, "c": 25.367}, "sites": [["Ba", "4a", 0.0126, 0.155, 0], ["Ba", "4a", 0.0182, 0.5545, 0.1428], ["Ba", "4a", 0.0201, 0.0617, 0.3128], ["Ba", "4a", 0.0239, 0.3533, 0.4631], ["Ba", "4a", 0.1069, 0.7438, 0.3759], ["Ba", "4a", 0.1172, 0.7947, 0.7213], ["Ba", "4a", 0.1237, 0.4208, 0.9069], ["Ba", "4a", 0.1281, 0.292, 0.7212], ["Ba", "4a", 0.1313, 0.9082, 0.1941], ["Ba", "4a", 0.1314, 0.9448, 0.5412], ["Ba", "4a", 0.1374, 0.394, 0.2546], ["Ba", "4a", 0.1377, 0.7536, 0.0368], ["Ba", "4a", 0.2237, 0.5648, 0.4554], ["Ba", "4a", 0.225, 0.084, 0.9904], ["Ba", "4a", 0.242, 0.4481, 0.1246], ["Ba", "4a", 0.248, 0.9487, 0.3218], ["Sn", "4a", 0.0038, 0.0591, 0.1528], ["Sn", "4a", 0.0069, 0.5638, 0.306], ["Sn", "4a", 0.1179, 0.3267, 0.0725], ["Sn", "4a", 0.122, 0.9118, 0.8902], ["Sn", "4a", 0.1266, 0.4293, 0.5622], ["Sn", "4a", 0.1437, 0.1656, 0.403], ["Sn", "4a", 0.2374, 0.4333, 0.8101], ["Sn", "4a", 0.2435, 0.9207, 0.6379], ["S", "4a", 0.019, 0.2703, 0.8754], ["S", "4a", 0.0418, 0.0651, 0.7185], ["S", "4a", 0.0433, 0.7652, 0.6038], ["S", "4a", 0.0449, 0.5318, 0.7425], ["S", "4a", 0.049, 0.8962, 0.0959], ["S", "4a", 0.0572, 0.7427, 0.8804], ["S", "4a", 0.0585, 0.493, 0.0175], ["S", "4a", 0.0601, 0.207, 0.201], ["S", "4a", 0.0618, 0.3917, 0.348], ["S", "4a", 0.0639, 0.257, 0.5784], ["S", "4a", 0.0655, 0.0273, 0.4373], ["S", "4a", 0.0646, 0.71, 0.2578], ["S", "4a", 0.1063, 0.6027, 0.4906], ["S", "4a", 0.114, 0.0793, 0.9661], ["S", "4a", 0.1334, 0.5503, 0.1401], ["S", "4a", 0.1372, 0.0476, 0.3097], ["S", "4a", 0.143, 0.0451, 0.8121], ["S", "4a", 0.154, 0.5554, 0.6393], ["S", "4a", 0.1642, 0.5537, 0.7987], ["S", "4a", 0.1698, 0.037, 0.6505], ["S", "4a", 0.1839, 0.4257, 0.015], ["S", "4a", 0.1883, 0.7699, 0.9224], ["S", "4a", 0.1893, 0.9266, 0.4327], ["S", "4a", 0.1919, 0.2851, 0.5299], ["S", "4a", 0.1932, 0.0919, 0.1142], ["S", "4a", 0.199, 0.6047, 0.3312], ["S", "4a", 0.2326, 0.2789, 0.8884], ["S", "4a", 0.235, 0.7611, 0.2101], ["S", "4a", 0.2425, 0.7746, 0.5566], ["S", "4a", 0.2443, 0.267, 0.2382]]}}, "values": {"volume_Å3_per_atom": 31.76, "density_g_per_cm3": 3.98, "formation_energy_eV_per_atom": -1.433, "band_gap_eV": 2.12, "least_direct_gap_eV": 2.15, "magnetic_order": "none"}, "measured": ["The calculation began from the structure of COD 4001863 (Luo et al., Chemistry of Materials, 2014, doi:10.1021/cm403369m)."], "notes_on_the_results": {"notes": ["Relaxed Ba₈Sn₄S₁₅: space group Pca2_1, 216 atoms in the primitive cell, 31.76 Å³ per atom, 3.98 g/cm³", "Neighbours: Ba1 has 6 S at 3.14 to 3.76 Å [1 more S at 4.32 Å]. Ba2, Ba7, Ba10 and Ba16 have 8 S at 3.16 to 3.90 Å. Ba3 and Ba15 have 8 S at 3.20 to 3.74 Å. Ba4 has 6 S at 3.14 to 3.48 Å [distorted BaS₆ trigonal prism]. Ba5 and Ba13 have 8 S at 3.21 to 3.80 Å. Ba6 has 6 S (1 at 3.18, 3 at 3.22 and 2 at 3.23 Å) [distorted BaS₆ trigonal prism]. Ba8 has 7 S (6 at 3.18 to 3.27 and 1 at 4.05 Å) [1 more S at 4.29 Å]. Ba9 and Ba11 have 7 S at 3.12 to 3.65 Å. Ba12 has 8 S (7 at 3.20 to 3.62 and 1 at 4.09 Å) and 1 Sn at 3.83 Å [1 more S at 4.72 Å]. Ba14 has 8 S at 3.18 to 3.54 Å. Sn1, Sn2, Sn4, Sn5, Sn7 and Sn8 have 4 S at 2.40 to 2.47 Å [SnS₄, with angles of 95 to 122°]. Sn3 has 4 S (3 at 2.57 to 2.71 and 1 at 3.26 Å) [SnS₃ trigonal pyramid; 1 more S at 3.62 Å]. Sn6 has 3 S (1 at 2.59, 1 at 2.61 and 1 at 2.73 Å) [SnS₃ trigonal pyramid]. S1, S5, S8, S9, S13, S14, S24 and S27 have 1 Sn at 2.42 to 2.47 Å and 4 Ba at 3.13 to 3.80 Å. S2, S3, S4, S10, S17, S18, S19 and S20 have 1 Sn at 2.40 to 2.42 Å and 3 Ba at 3.16 to 3.51 Å. S6 and S28 have 1 Sn at 2.41 Å and 3 Ba at 3.28 to 3.66 Å. S7, S11, S12, S15, S16, S22 and S23 have 1 Sn at 2.45 to 2.73 Å and 5 Ba at 3.12 to 3.82 Å. S21 has 1 Sn at 2.57 Å and 5 Ba at 3.21 to 3.34 Å. S25 has 2 Sn at 2.46 and 3.26 Å and 4 Ba (3 at 3.24 to 3.47 and 1 at 4.09 Å). S26 has 1 Sn at 2.46 Å and 4 Ba at 3.24 to 3.37 Å. S29 has 1 Sn at 2.46 Å and 5 Ba (4 at 3.30 to 3.44 and 1 at 3.90 Å). S30 has 1 Sn at 2.41 Å and 4 Ba (3 at 3.27 to 3.58 and 1 at 4.05 Å).", "Formation energy: −1.433 eV per atom, from bcc Ba (space group Im-3m), grey Sn (space group Fd-3m) and orthorhombic S₈ (space group Fddd).", "Magnetism: no moments survive from a start with parallel spins.", "Band gap (RPBE): 2.12 eV, indirect, from the zone-boundary point k = (0, 0.5, 0) to Γ. The least direct gap is 2.15 eV, at Γ. Here k is in the reciprocal axes of the conventional cell."]}, "run_times": {"this_calculation": ["The learned potential PET-MAD, first guess at the structure, which DFT may not use (216 atoms): 28 s on 4 vCPUs (Intel Xeon).", "RPBE single point, 2 runs (216 atoms): 4.2 min (6 k-points) and 5.4 min (3 k-points, spin-polarised) on 16 vCPUs (Intel Xeon).", "RPBE relaxation (216 atoms, 3 k-points, 8 steps): 5.4 min on 16 vCPUs (Intel Xeon).", "RPBE single point with band energies, 2 runs (216 atoms, 3 k-points): 14 min (bands at 17 k-points) and 24 min (bands at 24 k-points) on 16 vCPUs (Intel Xeon).", "Together these used 14 vCPU-hours."]}}